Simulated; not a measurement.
{"formula": "CdO", "space_group": "F-43m", "property": "surface energy and work function", "of": {"face": "(1 1 0)", "termination": "CdO, with CdO at 1.79 Å beneath it as cut"}, "method": {"name": "r²SCAN on a slab", "program": "dft", "known_error": "In our r²SCAN tests, work functions were 0.2 eV too low on average and up to 0.7 (37 faces of 16 crystals), and five elements' mean surface energies within 21% of measurement; compounds' are untested."}, "notes": ["The surface stress is rough: in our test on one face of a metal, it went from 0.8 to 1.9 N/m with the mesh and the thickness.", "The cut breaks 11.0 Cd–O (2.20 Å) bonds per nm², for the two new faces together.", "The slab is bare and stoichiometric. A learned potential (PET-OMat) chose its cut and starting positions, from which r²SCAN relaxed it. A reconstruction may have been missed, and no other thickness was tried.", "The remaining notes are on the crystal's structure and ground state.", "The gap of an oxide of Zn, Cd, In or tetravalent Sn in r²SCAN is often half the real one."], "caution": "Some of these results are doubtful; see the notes after them.", "values": {"surface_energy_J_per_m2": 0.91, "work_function_eV": null, "tensile_surface_stress_averaged_over_directions_N_per_m": -0.7, "outer_atoms_move_out_from_slab_middle_A": {"Cd": -0.23, "O": 0.01}}, "measured": ["Measured on CdO (Fm-3m): mean surface energy 0.5 J/m² (rough surface enthalpy from heat of dissolution of powder, heat of solution calorimetry)."], "structure": {"cell": {"a": 5.072}, "sites": [["Cd", "4a", 0, 0, 0], ["O", "4c", 0.25, 0.25, 0.25]], "relaxed_in": "r²SCAN", "starting_structure": "a calculated one from the Open Quantum Materials Database", "slab": {"atoms": 18, "thickness_A": 16.1, "surface_cell": {"a": 3.59, "b": 5.07, "gamma": 90.0}}}, "ground_state": {"method": "r²SCAN", "program": "dft", "energy_above_hull_meV_per_atom": 93, "magnetic_order": "none"}, "notes_on_the_results": {"notes": ["The crystal has next to no gap, but the slab has one of 0.49 eV, and its Fermi level is taken at the middle of that. So its levels are unreliable, and aren't given as values.", "The remaining notes are on the crystal's structure and ground state.", "The crystal lies 93 meV per atom above another structure of this formula, a measured one (COD 9006671) in space group Fm-3m."]}, "run_times": {"this_property": ["The learned potential PET-OMat, first guess at the structure, which DFT may not use (2 atoms): 6 s on 4 vCPUs (AMD EPYC).", "The learned potential PET-OMat, screening and relaxations of candidate slabs, 3 runs (at most 112 atoms): from 30 s (1 face) to 2.4 min (7 faces) on 16 vCPUs (AMD EPYC), summing to 3.7 min.", "r²SCAN relaxation in a fixed cell, 3 runs (cell with vacuum): from 10 s (10 atoms, 121 k-points, 5 steps) to 31 s (18 atoms, 88 k-points, 3 steps) on 16 vCPUs (Intel Xeon), summing to 64 s.", "r²SCAN single point, 2 runs (cell with vacuum): 28 s (24 atoms, 121 k-points) and 50 s (18 atoms, 176 k-points) on 16 vCPUs (Intel Xeon).", "r²SCAN single point, 4 runs: from 21 s (10 atoms, 256 k-points, cell with vacuum) to 97 s (2 atoms, 6,512 k-points) on 4 vCPUs (Intel Xeon), summing to 3.6 min.", "r²SCAN single point with band energies, 2 runs (cell with vacuum): 32 s (24 atoms, 121 k-points, bands at 17 k-points) and 75 s (18 atoms, 176 k-points, bands at 37 k-points) on 16 vCPUs (Intel Xeon).", "Together these used 2.3 vCPU-hours.", "These runs were for 3 cuts of its faces together."]}}